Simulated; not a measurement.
{"formula": "HfS3", "space_group": "P2_1/m", "property": "point defect", "of": {"defect": "F on S's site", "site": ["S", "2e", 0.7377, 0.25, 0.4466]}, "method": {"name": "r²SCAN+rVV10 supercell at one k-point, searched from several starting structures in PBEsol, corrected for its size, and set against HSE06's band edges", "program": "VASP 6.6.1, with our DFT code for the band edges and the permittivity, and pydefect 0.10.1 for the correction", "known_error": "Twenty donors' levels were 0.15 eV from measured ones on average, but the seven deeper than 0.1 eV were 0.4 off and the worst 1.4; formation energies were 0.5 eV off for Schottky and Frenkel pairs, nearly all in halides, and a like calculation of neutral oxygen vacancies was 0.8 eV off."}, "notes": ["F₂ is taken as no richer than at 1000 K and 1 bar, and all else is at 0 K.", "A DX centre isn't ruled out, since the search has missed that deep state of charge −1 in other such donors. Only the nearest neighbours are listed, so longer bonds may be left out.", "The remaining notes are on the crystal's structure and ground state.", "The gap in r²SCAN+rVV10 is typically 20 to 30% too narrow, by our tests."], "values": {"host_band_gap_eV": 1.97, "stable_charges": [1, 0], "further_charges_may_be_stable": true, "transition_levels": [{"charges": "+1/0", "above_valence_band_eV": 1.87, "below_conduction_band_eV": 0.1, "kind": "shallow donor"}], "formation_energy_with_fermi_level_at_valence_band_top_eV": {"+1": 0.32, "0": 2.19}, "formation_energy_with_fermi_level_in_mid_gap_eV": 1.3, "growth_for_these_energies": {"favours_the_defect": "most", "chemical_potentials_from_elements_at_0_K_eV": {"F": -3.87, "S": -0.15}, "in_equilibrium_with": ["solid HfS₂ from the Materials Project", "solid HfF₄ (structure by analogy)"]}}, "structure": {"cell": {"a": 5.104, "b": 3.596, "c": 8.987, "beta": 97.43}, "sites": [["Hf", "2e", 0.2149, 0.25, 0.3453], ["S", "2e", 0.0302, 0.25, 0.8277], ["S", "2e", 0.6233, 0.25, 0.8301], ["S", "2e", 0.7377, 0.25, 0.4466]], "relaxed_in": "r²SCAN+rVV10", "starting_structure": "a calculated one from the Materials Project"}, "ground_state": {"method": "r²SCAN+rVV10", "program": "our DFT code", "energy_above_hull_meV_per_atom": 0, "magnetic_order": "none"}, "notes_on_the_results": {"notes": ["Charges from +1 to −1 were calculated, in a supercell of 48 atoms whose images lie 9.7 Å apart. There, at one k-point, VASP relaxed ten defect structures with PBEsol, and then, with r²SCAN+rVV10, the best at each charge that the defect held. A relaxation stops, often at its first step in the second functional, once it is predicted to gain under 4 meV more in the first or 8 meV in the second, and that gain is counted. One that runs out of steps may have up to 50 meV left. The size correction (after Kumagai and Oba) uses a static permittivity of 5.8 to 14.6 by axis. Of three sites it is on the one that is lowest at a charge of +1, by 0.66 and 0.67 eV in PBEsol. Its other charges were started only there, and on another site its levels may differ.", "Aligned by the mean electrostatic potential, HSE06's valence-band top lies 0.34 eV below r²SCAN+rVV10's, and its conduction-band bottom 0.20 eV above r²SCAN+rVV10's, whose gap is 1.43 eV with the supercell's settings. These values leave out spin–orbit coupling, which hardly changes the ground state's gap. Unless it is said below, a deep level stays put while those edges move, so its depth changes by that edge's shift.", "The level (+1/0) is shallow: no deeper state of its electron was found by a search that began in PBEsol, and a hydrogen-like model with a calculated band mass of 0.66 free-electron masses binds it by roughly 0.1 eV.", "At a charge of +1, it has 2 Hf at 2.22 Å, where S had 4 Hf at 2.58 to 2.71 Å, and lies 0.5 Å off the site."]}, "run_times": {"this_property": ["Our DFT code, r²SCAN single point, 2 runs (8 atoms): 3 s (60 k-points) and 7 s (252 k-points) on 4 vCPUs (AMD EPYC).", "Our DFT code, r²SCAN single point with band energies, 4 runs (8 atoms): from 4 s (60 k-points, bands at 11 k-points) to 10 s (120 k-points, bands at 4 k-points) on 4 vCPUs, summing to 27 s.", "Our DFT code, HSE06 single point with band energies (8 atoms, 96 k-points, bands at 4 k-points): 96 s on 16 vCPUs (Intel Xeon).", "Our DFT code, r²SCAN DFPT Γ-point phonons, permittivity and Born charges with their ground state (8 atoms, 96 k-points, 640-point k-mesh for the field's response in a reduced basis): 3.9 min on 16 vCPUs (AMD EPYC).", "pydefect, finite-size charge corrections, 9 runs: 2 to 3 s each on 4 vCPUs (Intel Xeon), summing to 20 s.", "Its runs, timed or not, include those on the perfect crystal, and any on an element, but not those behind its hull of competing phases."]}}